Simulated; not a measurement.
{"formula": "SrRh6SiSb3", "space_group": "P-6m2", "property": "Bader charges", "method": {"name": "r²SCAN, with Bader's analysis of the density", "program": "our DFT code", "known_error": "In our tests on over 100 crystals, our DFT code's and VASP's mean charges of an element differed by 0.01 e in the median, and by about 0.3 e at most, in perchlorates, where our DFT code's match a calculation with all the electrons."}, "notes": ["A Bader charge is not an oxidation state: in a salt it's usually smaller, and in an alloy it also counts how the atoms share the space.", "Our own script averages the atoms' charges, and gives any maximum of the density on a bond between two like atoms of a non-metal or metalloid to those atoms.", "Electrons between the atoms, as in an electride, count as an atom's unless the density has a maximum there.", "The values leave out spin–orbit coupling."], "values": {"mean_charges_e": {"Sr": 1.34, "Rh": -0.46, "Si": 0.8, "Sb": 0.21}, "mean_basin_volumes_Å3": {"Sr": 16.8, "Rh": 17.5, "Si": 10.3, "Sb": 19.7}}, "structure": {"cell": {"a": 7.482, "c": 3.944}, "sites": [["Sr", "1a", 0, 0, 0], ["Rh", "3j", 0.5248, 0.4752, 0], ["Rh", "3k", 0.2111, 0.7889, 0.5], ["Si", "1c", "1/3", "2/3", 0], ["Sb", "3k", 0.8083, 0.1917, 0.5]], "relaxed_in": "r²SCAN", "starting_structure": "a calculated one, made by putting other elements into a structure from the Materials Project or the Crystallography Open Database and relaxing it with the learned potential PET-OMat"}, "ground_state": {"method": "r²SCAN", "program": "our DFT code", "energy_above_hull_meV_per_atom": 0, "magnetic_order": "none"}, "run_times": {"this_property": ["Our DFT code, r²SCAN single point with Bader charges (11 atoms, 637 k-points): 44 s on 4 vCPUs (AMD EPYC)."]}}